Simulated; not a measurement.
{"title": "Solution and diffusion of F in amorphous Ta₄N₅", "host": "amorphous Ta₄N₅", "guest": "F", "method": "Plane-wave PAW DFT in VASP 6.6.1, as means over periodic cells of 100 to 120 atoms that learned potentials quenched. The learned potential PET-MAD-S 1.6 mapped the guest's sites and hops. r²SCAN chose among them, and relaxed the lowest site and the highest saddle. PBEsol and RPBE are single points on those structures, scaled to their own volumes of the host, and may themselves prefer others. The searches, relaxations and vibrations used 400 eV, the k-point (¼, ¼, ¼), Gaussian smearing of 0.15 eV and, for most elements, cheaper PAW files. The final single points used 500 eV, a shifted 2×2×2 mesh and smearing of 0.1 eV, extrapolated to none, with the files N_GW_new, F_GW_new, Ta_pv. Atoms were moved without spin. r²SCAN's final run was repeated from starting moments for the glass alone, and for another structure if that or a rough test of its own gained over 0.01 eV. The lower counts, and the other methods have no spin. r²SCAN favours moments, so a few μB in a cell needn't mean that the real glass is magnetic. The potential's own forces on the glass alone were subtracted from it, and we added weak springs against the glass's rearrangements, which it puts too low. Sites and tops were ranked by DFT's single points, less the potential's estimate of their further relaxation, and it also chose the steps of DFT's relaxations. The highest saddle was converged on DFT's forces, has a negative curvature along its mode, and was relaxed to both sides. The energies of the other sites and tops are r²SCAN's single points at structures that the potential relaxed, and so are too high, and can lie over the converged saddle. The chain's neighbours and jumps are all the potential's, and its sample of places is spread evenly over the potential's ranking.", "lab_check": "This sort of case hasn't been checked against measurements. For H in metallic glasses, the same calculation mostly gave barriers that were too high, by 30 to 80%, and too low a D.", "known_errors": "Six cells with H, O or F were repeated in r²SCAN in four ways: on a 3×3×3 mesh, at 600 eV with more exact PAW files, relaxed on the final settings, and in a second program (our DFT code). The activation energy of diffusion moved by at most 0.08 eV or 6%, and the solution energy by at most 0.03 eV or 14% for H, and 0.11 eV or 3% for O and F. The search can err by more. A harder map, from another seed, changed neither energy in three cells with H. In six with O or F it left the solution energy alone, and changed the activation energy by −7 to +3%, or once by −13% through a fall of the glass's own. In three with Cl it moved the solution energy by −0.9 to +0.2 eV (up to 70%), and the activation energy by −8 to +39%. Relaxing four more sites in DFT gave a lower total energy in 2 of 12 cells with O or F, by 8 and 24% of the activation energy, perhaps through falls of the glass's own. No other guest had these tests. They came before a further search, with the guest in each host atom's place, which a cell names if it had it. Between the cells of one glass, the activation energy of diffusion has a standard deviation of about 15%. The solution energy's is 0.06 eV for H in alloys and 0.2 eV in nitrides and carbides (of a typical 0.4 eV), 0.2 to 0.3 eV for N, O and F (about 10%), 0.3 to 0.4 eV for B, C and Cl (35 to 50%), and 0.2, 0.45 and 0.7 eV for He, S and Ar (about 20%). Br's is 0.7 eV, as large as its typical value. A smaller difference between two hosts may be chance.", "the_host": {"cells": "3 periodic cells with no surface, chosen from four or five for a low energy and no strong Bragg peak, though so small a cell can be partly ordered or demixed. Learned potentials quenched them from the melt (NEP89, under 1 GPa, at about 600 K/ps), with springs to keep hot anions from pairing. The learned PET-MAD-S 1.6 annealed each briefly and kept whichever of 330 or more local disturbances, swaps of unlike atoms among them, lowered it, and r²SCAN relaxed it to about zero stress, in our DFT code, which also gave its density and modulus. Such a glass can still settle further, and a deposited film can be more porous, less pure or crystalline.", "atoms_in_a_cell": {"N": 65, "Ta": 52}, "density_g_cm3": 12.26, "rough_bulk_modulus_GPa": 240.0}, "definitions": "The guest is one added, neutral atom in a cell of fixed size. No atom is taken out, so a slow reaction with the film could end lower. Its solution energy is that of the lowest site found, over the glass and one atom's share of F₂ gas, in the same method. The activation energy of permeation is that of the highest saddle on the lowest chain of hops found that repeats without end, in whichever direction is easiest, from the same zero, and can be negative. That of diffusion is the difference of the two. Both are for a dilute guest that has found the lowest site, with no pores, surfaces or other guests, and none of the three includes vibrations. A chain restores the glass once in each period, so any easier way that leaves it changed, as by trading places with its atoms, is missed. Sites at which the potential shows that the glass has had a fall of its own aren't used. Where DFT still finds that the glass's moves at the site or the saddle lower it without the guest, that energy counts from the lower glass. The guest's own damage can hide such a fall, and none is taken out of the total energies of the chain and the other places. Vibrations are the guest's own, harmonic, with the host held, and at the saddle the two highest count. All three can be real there, since the unstable mode also moves the host. A zero-point term is to be added to its energy. D can be off by several orders of magnitude, and by most when cold. It's the chain's mean squared jump times the quantum harmonic rate from the lowest site over the highest saddle, with no tunnelling, no other sites filled and no other saddles. Its mean over the cells is geometric. A partial volume comes from the rise in pressure and the host's rough bulk modulus, and so does the estimated change at a relaxed volume, which isn't included in any value. Neighbours are at most 15% farther than the nearest atom, or 28% once each distance is divided by the sum of the two covalent radii. atoms_near gives the x, y and z from the guest, in Å, of the atoms within 3.4 Å. Charges are Bader's.", "means_over_the_cells": {"solution_energy_eV": {"r²SCAN": -4.45, "PBEsol": -4.09, "RPBE": -3.64}, "activation_energy_of_permeation_eV": {"r²SCAN": -1.36, "PBEsol": -1.12, "RPBE": -0.83}, "activation_energy_of_diffusion_eV": {"r²SCAN": 3.09, "PBEsol": 2.97, "RPBE": 2.82}, "zero-point_terms_eV": {"r²SCAN": {"solution_energy": 0.03, "activation_energy_of_permeation": 0.02, "activation_energy_of_diffusion": 0.0}}, "log10_of_D_in_m²_per_s": {"25 °C": {"r²SCAN": -59.1, "PBEsol": -57.0, "RPBE": -54.4, "spread": 4.7}, "100 °C": {"r²SCAN": -48.6, "PBEsol": -46.9, "RPBE": -44.8, "spread": 3.7}, "400 °C": {"r²SCAN": -29.9, "PBEsol": -29.0, "RPBE": -27.9, "spread": 2.1}}, "log10_of_the_ideal_gas's_pressure_in_bar_that_half_fills_the_lowest_site": {"25 °C": {"r²SCAN": -141.3, "PBEsol": -128.9, "RPBE": -114.0, "spread": 27.3}, "100 °C": {"r²SCAN": -111.2, "PBEsol": -101.3, "RPBE": -89.4, "spread": 21.8}, "400 °C": {"r²SCAN": -57.9, "PBEsol": -52.4, "RPBE": -45.8, "spread": 12.1}}}, "methods_agree_on_the_sign_of": {"solution_energy": true, "activation_energy_of_permeation": true}, "methods'_spread_as_a_%_of_the_activation_energy_of_diffusion": 9, "by_cell": {"cell 1": {"search": "On the potential, 330 starts, 150 shakes of the lower sites and 297 rough paths gave sites at 89 places over 1 Å apart, and 35 saddles. No saddles were found to join 12 of the paths that were refined, which count by their highest points. In its further search for the lowest site, 1610 starts had the guest in a host atom's place, and that atom in a hole beside it.", "solution_energy_eV": {"r²SCAN": -4.73, "PBEsol": -4.22, "RPBE": -4.01}, "activation_energy_of_permeation_eV": {"r²SCAN": -1.21, "PBEsol": -0.9, "RPBE": -0.57}, "activation_energy_of_diffusion_eV": {"r²SCAN": 3.52, "PBEsol": 3.32, "RPBE": 3.44}, "r²SCAN": {"lowest_site": {"neighbours_Å": "Ta 2.09, Ta 2.25, Ta 2.40", "charge_e": -0.78, "cell's_moment_μB": {"with_the_guest": 0.0, "glass_alone": 0.0}, "wavenumbers_per_cm": "261, 286, 408", "partial_volume_Å³": 8.5, "estimated_change_at_a_relaxed_volume_eV": -0.08, "host's_largest_move_Å": "N 2.12", "without_the_guest": "the glass relaxes to another state, at +0.58 eV on the searches' settings", "atoms_near": "Ta -2.05 0.39 -0.08; Ta 1.46 0.12 -1.71; Ta -0.25 -0.70 2.29; N -1.45 0.95 1.93; N 2.19 1.43 -0.34; N -0.21 -2.35 1.26; N 0.42 -1.77 -2.01; N 0.27 1.50 -2.35; N 1.68 -0.20 2.30; N -2.34 -1.41 -0.83; N -0.75 3.16 -0.10; Ta 0.84 3.04 -1.15"}, "highest_saddle": {"neighbours_Å": "Ta 2.18, Ta 2.21, N 2.29, N 2.42, N 2.43", "charge_e": -0.78, "cell's_moment_μB": {"with_the_guest": 0.0, "glass_alone": 0.0}, "wavenumbers_per_cm": "288, 335, 373", "partial_volume_Å³": 3.3, "estimated_change_at_a_relaxed_volume_eV": -0.02, "host's_largest_move_Å": "N 0.85", "without_the_guest": "the glass relaxes back", "atoms_near": "Ta -0.31 -0.54 2.08; Ta 0.33 2.17 0.25; N 1.73 -0.34 1.46; N -1.67 1.74 0.12; N -1.55 -1.58 1.00; N 2.17 0.96 -1.03; N -0.23 0.48 -2.72; N 0.25 1.64 2.25; Ta 2.73 -1.00 -0.17; Ta -2.90 0.16 0.40; N -0.75 -2.38 -1.93; Ta -1.28 2.12 -1.96; N -2.22 0.44 2.38; Ta -1.93 -0.67 -2.63; N 1.90 -2.20 -1.70"}, "total_energies_over_the_lowest_site's_on_the_searches'_settings_eV": {"an_even_sample_of_the_places": [["6 N, 4 Ta", 1.2], ["2 N, 3 Ta", 1.95], ["5 Ta", 2.21], ["4 N, 4 Ta", 2.75], ["2 N, 2 Ta", 2.6], ["3 N, 4 Ta", 3.39], ["1 N, 3 Ta", 3.56], ["1 N, 3 Ta", 3.68], ["2 N, 4 Ta", 4.91], ["2 N, 4 Ta", 5.55]], "one_period_of_the_chain": [{"from": "2 Ta", "site_eV": 2.1, "jump_Å": 1.7, "through": "2 N, 2 Ta", "converged_saddle_eV": 3.57}, {"from": "2 Ta", "site_eV": 3.5, "jump_Å": 1.2, "through": "2 Ta", "top_eV": 3.47}, {"from": "2 Ta", "site_eV": 2.43, "jump_Å": 0.1, "through": "2 Ta", "top_eV": 3.46}, {"from": "2 Ta", "site_eV": 2.34, "jump_Å": 0.7, "through": "3 Ta", "top_eV": 2.64}, {"from": "3 Ta", "site_eV": 2.62, "jump_Å": 0.7, "through": "2 Ta", "rough_path's_top_eV": 3.57}, {"from": "2 Ta", "site_eV": 2.65, "jump_Å": 0.9, "through": "2 Ta", "top_eV": 3.18}, {"from": "3 Ta", "site_eV": 2.34, "jump_Å": 0.1, "through": "3 Ta", "top_eV": 2.45}, {"from": "3 Ta", "site_eV": 2.23, "jump_Å": 2.1, "through": "3 N, 4 Ta", "top_eV": 2.32}, {"from": "6 N, 4 Ta", "site_eV": 1.2, "jump_Å": 2.7, "through": "2 N, 3 Ta", "top_eV": 2.98}, {"from": "1 N, 3 Ta", "site_eV": 1.67, "jump_Å": 2.7, "through": "2 N, 2 Ta", "top_eV": 3.28}, {"from": "1 N, 2 Ta", "site_eV": 2.35, "jump_Å": 0.1, "through": "1 N, 2 Ta", "top_eV": 2.68}, {"from": "1 N, 2 Ta", "site_eV": 2.7, "jump_Å": 2.5, "through": "3 N, 2 Ta", "rough_path's_top_eV": 3.13}, {"from": "3 N, 2 Ta", "site_eV": 1.82, "jump_Å": 0.2, "through": "3 N, 2 Ta", "top_eV": 1.86}, {"from": "2 N, 2 Ta", "site_eV": 1.77, "jump_Å": 1.2, "through": "2 Ta", "top_eV": 1.83}, {"from": "1 N, 3 Ta", "site_eV": 1.2, "jump_Å": 2.0, "through": "1 Ta", "top_eV": 2.34}]}}}, "cell 2": {"search": "On the potential, 220 starts, 100 shakes of the lower sites and 284 rough paths gave sites at 79 places over 1 Å apart, and 26 saddles. No saddles were found to join 18 of the paths that were refined, which count by their highest points. In its further search for the lowest site, 1584 starts had the guest in a host atom's place, and that atom in a hole beside it.", "solution_energy_eV": {"r²SCAN": -4.37, "PBEsol": -3.98, "RPBE": -3.5}, "activation_energy_of_permeation_eV": {"r²SCAN": -1.29, "PBEsol": -1.03, "RPBE": -0.74}, "activation_energy_of_diffusion_eV": {"r²SCAN": 3.08, "PBEsol": 2.95, "RPBE": 2.76}, "r²SCAN": {"lowest_site": {"neighbours_Å": "Ta 2.23, Ta 2.26, N 2.44, Ta 2.65, Ta 2.73", "charge_e": -0.82, "cell's_moment_μB": {"with_the_guest": 0.0, "glass_alone": 0.0}, "wavenumbers_per_cm": "202, 271, 368", "partial_volume_Å³": -0.2, "estimated_change_at_a_relaxed_volume_eV": 0.0, "host's_largest_move_Å": "N 0.22", "without_the_guest": "the glass relaxes back", "atoms_near": "Ta 1.21 0.18 1.87; Ta 0.06 2.13 -0.74; N 1.61 1.74 0.57; N -2.40 -0.49 -0.77; Ta -2.16 -0.83 1.30; N -0.77 0.26 2.53; N 0.40 -2.52 -0.95; Ta 1.00 -0.89 -2.38; N 1.25 1.25 -2.15; N 0.62 -1.94 1.92; N 2.53 -0.78 -1.00; N -1.46 2.64 0.69; Ta 2.00 -2.35 0.27; Ta -1.72 -2.43 -1.24; N -1.02 -1.12 -2.89; Ta -2.88 1.53 -0.49"}, "highest_saddle": {"neighbours_Å": "Ta 2.00, Ta 2.15, N 2.16, N 2.21", "charge_e": -0.76, "cell's_moment_μB": {"with_the_guest": 0.0, "glass_alone": 0.0}, "wavenumbers_per_cm": "98, 394, 611", "partial_volume_Å³": 7.3, "estimated_change_at_a_relaxed_volume_eV": -0.06, "host's_largest_move_Å": "N 0.59", "without_the_guest": "the glass relaxes to another state, at +0.08 eV on the searches' settings", "atoms_near": "Ta -1.29 1.33 -0.74; Ta 2.15 0.02 -0.11; N 1.18 -0.44 1.76; N 0.10 0.15 -2.20; N -1.92 0.55 1.43; N 1.45 -2.05 -0.48; N -2.40 -0.61 -1.29; Ta -2.54 -1.23 0.61; N 2.06 1.75 -1.07; Ta 0.78 -2.52 1.30; Ta -0.20 0.48 2.96; N -1.26 -2.75 0.71; N -1.16 2.93 0.49; Ta 1.33 -1.58 -2.50"}, "total_energies_over_the_lowest_site's_on_the_searches'_settings_eV": {"an_even_sample_of_the_places": [["2 N, 3 Ta", 1.27], ["3 Ta", 0.65], ["4 N, 3 Ta", 2.07], ["3 N, 3 Ta", 2.32], ["3 N, 4 Ta", 2.85], ["3 N, 4 Ta", 3.29], ["2 N, 4 Ta", 2.84], ["1 N, 4 Ta", 4.03], ["2 N, 4 Ta", 3.4], ["3 N, 4 Ta", 4.3]], "one_period_of_the_chain": [{"from": "2 N, 3 Ta", "site_eV": 1.27, "jump_Å": 2.9, "through": "2 N, 2 Ta", "converged_saddle_eV": 2.99}, {"from": "4 N, 3 Ta", "site_eV": 2.07, "jump_Å": 3.2, "through": "4 N, 4 Ta", "top_eV": 2.78}, {"from": "1 N, 3 Ta", "site_eV": 0.96, "jump_Å": 1.4, "through": "3 N, 4 Ta", "top_eV": 1.79}, {"from": "3 N, 3 Ta", "site_eV": 1.7, "jump_Å": 3.4, "through": "2 N, 3 Ta", "top_eV": 2.8}, {"from": "2 N, 3 Ta", "site_eV": 0.89, "jump_Å": 1.0, "through": "2 Ta", "top_eV": 1.53}, {"from": "2 Ta", "site_eV": 1.54, "jump_Å": 1.9, "through": "2 Ta", "rough_path's_top_eV": 2.78}, {"from": "2 N, 3 Ta", "site_eV": 2.78, "jump_Å": 0.4, "through": "3 N, 3 Ta", "rough_path's_top_eV": 2.67}, {"from": "3 N, 3 Ta", "site_eV": 2.65, "jump_Å": 3.8, "through": "2 N, 3 Ta", "rough_path's_top_eV": 2.58}, {"from": "1 N, 2 Ta", "site_eV": 1.79, "jump_Å": 3.7, "through": "2 N, 4 Ta", "rough_path's_top_eV": 2.62}, {"from": "2 N, 4 Ta", "site_eV": 2.06, "jump_Å": 2.5, "through": "2 N, 3 Ta", "top_eV": 2.08}]}}}, "cell 3": {"search": "On the potential, 220 starts, 100 shakes of the lower sites and 240 rough paths gave sites at 78 places over 1 Å apart, and 24 saddles. No saddles were found to join 2 of the paths that were refined, which count by their highest points. In its further search for the lowest site, 1578 starts had the guest in a host atom's place, and that atom in a hole beside it.", "solution_energy_eV": {"r²SCAN": -4.25, "PBEsol": -4.06, "RPBE": -3.43}, "activation_energy_of_permeation_eV": {"r²SCAN": -1.58, "PBEsol": -1.43, "RPBE": -1.18}, "activation_energy_of_diffusion_eV": {"r²SCAN": 2.67, "PBEsol": 2.64, "RPBE": 2.25}, "r²SCAN": {"lowest_site": {"neighbours_Å": "Ta 2.08, Ta 2.27, Ta 2.30", "charge_e": -0.8, "cell's_moment_μB": {"with_the_guest": 0.0, "glass_alone": 0.0}, "wavenumbers_per_cm": "259, 334, 444", "partial_volume_Å³": -0.9, "estimated_change_at_a_relaxed_volume_eV": 0.0, "host's_largest_move_Å": "N 1.51", "without_the_guest": "the glass relaxes to another state, at +0.26 eV on the searches' settings", "atoms_near": "Ta 0.30 -2.01 -0.47; Ta -2.09 0.21 -0.87; Ta -0.23 -0.59 2.21; N -2.18 -0.13 1.23; N 1.66 1.89 0.16; N -0.70 1.06 -2.33; N 1.08 -1.96 1.54; N 2.32 -1.34 -0.77; N -1.76 -1.97 -1.11; Ta 1.16 2.19 -1.84; Ta 0.05 3.06 0.95; N -0.80 1.75 2.59; Ta -2.22 -2.34 0.93; N 1.88 0.46 2.79"}, "highest_saddle": {"neighbours_Å": "Ta 2.01, Ta 2.09, N 2.18, Ta 2.31", "charge_e": -0.79, "cell's_moment_μB": {"with_the_guest": 0.0, "glass_alone": 0.0}, "wavenumbers_per_cm": "164i, 448, 603", "partial_volume_Å³": 11.3, "estimated_change_at_a_relaxed_volume_eV": -0.12, "host's_largest_move_Å": "N 0.53", "without_the_guest": "the glass relaxes back", "atoms_near": "Ta -0.67 1.23 -1.44; Ta -1.24 -1.66 -0.21; N 0.52 -1.66 1.30; Ta 1.88 0.15 1.34; N 1.13 1.92 0.63; N -0.79 -1.07 -2.30; N 1.35 0.88 -2.20; N -1.45 1.22 2.44; N -2.39 2.05 -0.38; N -2.65 -1.27 1.31; Ta 0.14 2.40 2.23; Ta -3.01 0.87 1.08; Ta 2.10 2.41 -1.00; Ta 1.92 -2.77 0.12"}, "total_energies_over_the_lowest_site's_on_the_searches'_settings_eV": {"an_even_sample_of_the_places": [["1 N, 3 Ta", 1.18], ["1 N, 3 Ta", 1.56], ["3 Ta", 1.55], ["2 Ta", 2.04], ["2 N, 2 Ta", 2.16], ["3 N, 3 Ta", 2.36], ["1 N, 3 Ta", 2.96], ["1 N, 3 Ta", 3.08], ["3 N, 3 Ta", 3.88], ["1 N, 4 Ta", 4.44]], "one_period_of_the_chain": [{"from": "4 N, 4 Ta", "site_eV": 1.75, "jump_Å": 2.2, "through": "1 N, 3 Ta", "converged_saddle_eV": 2.54}, {"from": "3 Ta", "site_eV": 1.55, "jump_Å": 2.4, "through": "3 N, 2 Ta", "converged_saddle_eV": 2.5}, {"from": "2 N, 2 Ta", "site_eV": 1.74, "jump_Å": 1.3, "through": "2 N, 2 Ta", "top_eV": 1.91}, {"from": "2 N, 3 Ta", "site_eV": 1.74, "jump_Å": 3.3, "through": "3 N, 3 Ta", "top_eV": 2.55}, {"from": "1 N, 3 Ta", "site_eV": 1.12, "jump_Å": 0.9, "through": "2 Ta", "top_eV": 2.28}, {"from": "2 Ta", "site_eV": 2.18, "jump_Å": 1.6, "through": "1 Ta", "top_eV": 2.25}, {"from": "2 Ta", "site_eV": 2.04, "jump_Å": 2.2, "through": "1 Ta", "top_eV": 2.81}, {"from": "2 N, 2 Ta", "site_eV": 0.96, "jump_Å": 1.8, "through": "1 N, 2 Ta", "top_eV": 2.19}, {"from": "3 N, 2 Ta", "site_eV": 2.08, "jump_Å": 1.1, "saddle": "none on the potential"}, {"from": "3 N, 3 Ta", "site_eV": 2.36, "jump_Å": 1.7, "through": "3 N, 2 Ta", "top_eV": 2.37}, {"from": "3 N, 3 Ta", "site_eV": 1.59, "jump_Å": 2.5, "through": "2 N, 2 Ta", "top_eV": 2.45}, {"from": "2 Ta", "site_eV": 1.64, "jump_Å": 2.0, "through": "1 N, 1 Ta", "top_eV": 1.93}, {"from": "1 N, 2 Ta", "site_eV": 1.03, "jump_Å": 0.7, "through": "1 Ta", "top_eV": 1.07}, {"from": "2 Ta", "site_eV": 1.04, "jump_Å": 0.8, "saddle": "none on the potential"}, {"from": "2 Ta", "site_eV": 1.18, "jump_Å": 3.4, "through": "1 Ta", "rough_path's_top_eV": 2.97}, {"from": "1 N, 4 Ta", "site_eV": 2.08, "jump_Å": 1.6, "through": "2 N, 3 Ta", "top_eV": 2.56}, {"from": "4 N, 3 Ta", "site_eV": 1.92, "jump_Å": 0.8, "through": "4 N, 5 Ta", "top_eV": 1.96}, {"from": "4 N, 4 Ta", "site_eV": 1.89, "jump_Å": 0.1, "through": "4 N, 4 Ta", "top_eV": 1.81}]}}}}, "doubts": ["Some of these results are doubtful; see the notes after them."], "notes_on_the_results": {"doubts": ["In cell 1, at the lowest site one of the host's N atoms has moved 2.1 Å, to another place. The search can miss lower sites of that sort, and the way to this one wasn't calculated.", "In cell 3, at the lowest site one of the host's N atoms has moved 1.5 Å, to another place. The search can miss lower sites of that sort, and the way to this one wasn't calculated."]}, "run_times": ["r²SCAN relaxation of the glass alone, in VASP, 3 runs (117 atoms): 453 to 681 s each on 16 vCPUs (AMD EPYC, Intel Xeon).", "a map of the guest's sites and hops on the learned potential PET-MAD-S 1.6, 3 runs (118 atoms): 3,125 to 5,355 s each on 32 vCPUs (AMD EPYC).", "r²SCAN single points, relaxations and vibrations at the guest's sites, in VASP, 4 runs (118 atoms): 920 to 2,576 s each on 32 vCPUs (AMD EPYC, Intel Xeon).", "final r²SCAN single point without spin, in VASP, 9 runs (117 to 118 atoms): 757 to 1,275 s each on 32 vCPUs (AMD EPYC, Intel Xeon).", "final r²SCAN single point with spin, in VASP, 3 runs (117 atoms): 1,944 to 2,200 s each on 32 vCPUs (AMD EPYC, Intel Xeon).", "r²SCAN single points with and without spin, in VASP, 6 runs (118 atoms): 463 to 670 s each on 16 vCPUs (AMD EPYC).", "final PBEsol single point without spin, in VASP, 9 runs (117 to 118 atoms): 373 to 668 s each on 32 vCPUs (AMD EPYC, Intel Xeon).", "final RPBE single point without spin, in VASP, 9 runs (117 to 118 atoms): 354 to 566 s each on 32 vCPUs (AMD EPYC).", "r²SCAN relaxation of the glass with its guest taken out, in VASP, 6 runs (117 atoms): 460 to 1,207 s each on 16 vCPUs (AMD EPYC, Intel Xeon).", "r²SCAN single points, saddles and vibrations along the guest's chains of hops, in VASP, 3 runs (118 atoms): 5,933 to 9,493 s each on 32 vCPUs (AMD EPYC, Intel Xeon).", "the guest in the host's atoms' places, on the learned potential PET-MAD-S 1.6, 3 runs (118 atoms): 2,708 to 3,761 s each on 32 vCPUs (AMD EPYC).", "r²SCAN single points of the guest's gas or crystal, in VASP (2 atoms): 250 s on 16 vCPUs (Intel Xeon).", "PBEsol single points of the guest's gas or crystal, in VASP (2 atoms): 228 s on 16 vCPUs (AMD EPYC).", "RPBE single points of the guest's gas or crystal, in VASP (2 atoms): 241 s on 16 vCPUs (AMD EPYC)."]}